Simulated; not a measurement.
{"fragment": "O", "formula": "O", "face": "Ni₂Al₃(10-11)", "about": "Part of a network of reactions for the thermal atomic layer deposition of Ni2Al3 on itself. The slab was cut from the crystal at rev-vdW-DF2's lattice (a = 4.023, c = 4.895 Å), and is 8.5 Å thick, with its lowest 56% of atoms held and Al outermost. In rev-vdW-DF2 it had the lowest surface energy of 27 endings of 9 low-index faces that aren't polar, each in its smallest cell, at chemical potentials midway between those of the film's equilibria with its two neighbouring solids. In rev-vdW-DF2's tests of this slab with Cl, CO and an adatom, a finer k-mesh than the energies' moved an energy of adsorption by up to 0.01 eV (0.9%), a wider cell (where the site was the same) by 0.01 eV (0.9%), and more held layers by 0.04 eV (2.9%), where the percentages are of those energies' mean size.", "method": "Plane-wave PAW DFT. rev-vdW-DF2 made the structures and vibrations, from starts that learned potentials proposed, and r²SCAN+rVV10, optB88-vdW and RPBE are single points on those structures. optB88-vdW is close kin to rev-vdW-DF2, so their agreement shows little, and RPBE has no dispersion, so it binds large fragments too weakly. A star marks what is adsorbed. Each fragment is alone in its cell on a clean face, where a film that grows is crowded and rough. Energies are electronic, with no zero-point energy unless they say so. The slab is Al60Ni30, with its lowest 50 atoms held, in a cell of 1.21 nm² by 22.5 Å, with a dipole correction. Its k-mesh is 2×2 shifted for structures and 3×3 for energies, which are extrapolated from a Gaussian smearing of 0.2 eV. Each energy had a search for lower electronic states. rev-vdW-DF2's also tested for a magnet, and the other methods have spin only where it found one. Free molecules and solids were relaxed in rev-vdW-DF2 too, in cells and meshes of their own, and each method has one cutoff for them and the slab. Atoms count as bonded within 1.22 times the sum of their covalent radii plus 0.1 Å, and hollows of different stacking aren't told apart. Wavenumbers are with the slab held still, so by the reduced mass the stretch of a bond to one of its atoms is too low, by up to about half where that atom is much the lighter.", "search": "The learned potential PET-MAD relaxed 32 starts, which were made by docking it at random sites. Another learned potential relaxed 48 more starts. DFT relaxed 2 of the proposed structures.", "known_errors": ["Against 9 binding energies of H, O and small molecules on Ru, Rh and Ir, derived from measurements, the mean absolute error was 0.33 eV (29% of the mean size) in rev-vdW-DF2, 0.49 (43%) in r²SCAN+rVV10, 0.33 (29%) in optB88-vdW and 0.29 (25%) in RPBE. In rev-vdW-DF2, all of them were too strong. RPBE's error is mostly that of NH₃ and two alkanes, which it binds too weakly or not at all. In rev-vdW-DF2, 7 differences between them of over 0.2 eV (0.61 on average) were 25% off, and 100% had the right sign. So rev-vdW-DF2 missed our pass mark (0.2 eV and 25%, with differences under 50% off and 85% right in sign). Trends between faces are barely tested. No measured case had a halogen, a precursor or a large ligand, or was on Mo or a compound.", "A random 75 early fragments were searched again, about three times as hard and from another seed. In rev-vdW-DF2 that found a state over 0.1 eV lower (3% of a mean formation energy) in 6 of them, by at most 0.8 eV. The larger ones among them had had about 50 to 65 starts on PET-MAD, where later ones have 112."], "formation_energy_eV": {"reaction": "H2O(g) → O* + H2(g)", "rev-vdW-DF2": -2.18, "r²SCAN+rVV10": -2.28, "optB88-vdW": -2.34, "RPBE": -1.77, "range": "0.57 eV, 27% of their mean size (0.16 eV without RPBE)", "signs": "agree"}, "in_rev-vdW-DF2": {"bonded": "O to 3 Al", "bonds_to_the_slab_Å": {"O1–Al(s)": [1.86, 1.87, 1.88]}, "bader_charge_e": -1.78, "work_function_eV": {"clean": 3.87, "with_it": 3.9}, "largest_move_of_a_slab_atom_Å": 0.51, "wavenumbers_cm-1": "348 414 468", "poses_and_their_eV_above_it_on_the_structures_mesh": [["O to 3 Al", 0.0], ["O to 2 Al", 0.62]], "structure_Å": "O1 0.00 0.00 0.71; Al(s) 1.49 -0.89 -0.01; Al(s) 0.43 1.63 -0.09; Al(s) -1.23 -1.14 -0.10"}, "run_times": ["a search for a fragment's poses with the learned potential PET-MAD (91 atoms): 159 s on 16 vCPUs (Intel Xeon).", "relaxations with a learned potential, and not DFT (91 atoms): 6 s on one shared H100.", "rev-vdW-DF2 relaxation of a slab, 3 runs (90 to 91 atoms): 31 to 49 s each on 16 vCPUs (AMD EPYC).", "rev-vdW-DF2 single point on a slab, with a search for lower electronic states, 3 runs (90 to 91 atoms): 27 to 336 s each on 16 vCPUs (AMD EPYC, Intel Xeon).", "r²SCAN+rVV10 single point on a slab, with a search for lower electronic states, 2 runs (90 to 91 atoms): 115 to 233 s each on 16 vCPUs (AMD EPYC, Intel Xeon).", "optB88-vdW single point on a slab, with a search for lower electronic states, 2 runs (90 to 91 atoms): 38 to 58 s each on 16 vCPUs (AMD EPYC).", "RPBE single point on a slab, with a search for lower electronic states, 2 runs (90 to 91 atoms): 39 to 65 s each on 16 vCPUs (AMD EPYC, Intel Xeon).", "rev-vdW-DF2 force constants of an adsorbate by finite differences in the DFT code (91 atoms): 112 s on 16 vCPUs (AMD EPYC)."]}